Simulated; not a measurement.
{"material": "amorphous Ge₃₂Sb₂₇Te₂₄Se₁₇", "family": "infrared chalcogenide glasses", "design": {"base": "Ge", "second": "Te", "second_percent": 24, "third": "Sb", "third_percent": 27, "fourth": "Se", "fourth_percent": 17}, "nominal_atomic_percent": {"Ge": 32.0, "Sb": 27.0, "Se": 17.0, "Te": 24.0}, "method": "A learned potential (a NEP) cooled 6 melts of about 100 atoms (starting temperature 1200 K) at 0.7 K/ps, under 0.3 GPa, and another, PET-MAD, annealed them. r²SCAN+rVV10 then relaxed each glass's atoms and volume at 0 K. The melts were cooled under a load, which was chosen to bring six trial glasses near their measured densities. So fast a quench leaves more disorder than a real glass has, and the composition may really crystallise or unmix. The cells were relaxed in r²SCAN+rVV10 at one k-point, without spin, first by VASP and then more tightly by our DFT code, which moved a cell's atoms by up to 0.09 Å. The density, the neighbours, the spectrum and HSE06's levels are our DFT code's, of the cells as it left them. The moduli, the formation energy and any dielectric constant are VASP's, of the cells as VASP had left them. A cell counts as relaxed if no force is over 0.15 eV/Å. A learned potential proposes how the ions follow a strain or a field, and directions in which it slides are pinned. That can leave one cell's modulus a fifth too high. The moduli are Voigt's averages, an upper bound. Neighbours are counted within 0.4 Å of the sum of their covalent radii but not across four-membered rings, and their means are over the atoms. The mean bond length averages each kind of bond's median. The formation energy is from the elements' crystals and molecules, whose runs had their own cutoff and k-meshes, with no correction. The electrons' responses are plain r²SCAN's. The spectrum is our DFT code's, of independent electrons on a 2×2×2 mesh, with the empty bands raised by HSE06's shift. Tauc's line is fitted where α is 100,000 to 400,000 per cm. The index is at 1550 nm, from that spectrum alone. The index leaves out the defects' absorption, below the Tauc gap or under 0.25 eV in r²SCAN. A nearly gapless cell's index can be a fifth from the others'. The gap between a cell's HSE06 levels is left out where its gap at Γ in r²SCAN+rVV10 is under 0.25 eV, as such a cell may have a lower state with spin. In plain r²SCAN the mean gap of the cells whose HSE06 gaps are given is 0.53 eV at Γ, but 0.30 eV on the spectrum's mesh, so a gap at Γ can overstate a cell's band gap.", "check_against_measurements": {"summary": "Against measurements on chalcogenide films and glasses, this method's mean error, and its root-mean-square error in a change, were: density 3% low and 4% (32 cases, and 1 with no value); Young's modulus 14% low and 20% (32 cases); index 7% high and 11% (18 cases); dielectric constant κ 4% high and 24% (8 cases, and 2 with no value); Tauc gap 22% low and 29% (27 cases). Over amorphous materials of all sorts, they were 1% high and 2% for 50 bond lengths, and 1% high and 13% for 53 coordination numbers. Between like materials the Tauc gap did no better than predicting no change. There were too few cases to judge dielectric constant κ. No formation energy or thermal conductivity was compared. The check didn't have our DFT code's relaxation, spectra and levels, so the errors with those are untested.", "properties": {"density": {"bar": "met", "least_change_taken_as_resolved": "10%"}, "Young's modulus": {"bar": "missed, with an error in a change of 20%, against a bar of 13% and 44% for predicting no change", "least_change_taken_as_resolved": "22%"}, "refractive index": {"bar": "missed, with an error in a change of 11%, against a bar of 3.5% and 22% for predicting no change", "least_change_taken_as_resolved": "13%"}, "mean bond length": {"bar": "missed, with an error in a change of 2.7% among films, against a bar of 2% and 22% for predicting no change", "least_change_taken_as_resolved": "4%"}, "mean coordination number": {"bar": "missed, with an error in a change of 13% (15% among films), against a bar of 10% and 69% for predicting no change", "least_change_taken_as_resolved": "17%"}}, "failed": {"Tauc gap, between like materials": "an error in a change of 29%, against a bar of 9% and 24% for predicting no change"}}, "density_g_per_cm3": {"mean": 5.502, "standard_error": 0.013, "cells": 6}, "youngs_modulus_gpa": null, "refractive_index": {"mean": 4.727, "standard_error": 0.084, "cells": 6}, "tauc_gap_ev": {"mean": 0.502, "standard_error": 0.044, "cells": 6}, "mean_coordination": {"mean": 3.0, "standard_error": 0.017, "cells": 6}, "mean_bond_length_angstrom": {"mean": 2.668, "standard_error": 0.003, "cells": 6}, "formation_energy_ev_per_atom": {"mean": 0.013, "standard_error": 0.002, "cells": 6}, "reuss_lower_bound_on_youngs_modulus_gpa": null, "neighbours": {"Ge": {"Ge": {"number": 1.031, "median_distance_angstrom": 2.501}, "Sb": {"number": 0.792, "median_distance_angstrom": 2.701}, "Se": {"number": 0.896, "median_distance_angstrom": 2.446}, "Te": {"number": 1.036, "median_distance_angstrom": 2.683}}, "Sb": {"Ge": {"number": 0.938, "median_distance_angstrom": 2.701}, "Sb": {"number": 1.025, "median_distance_angstrom": 2.904}, "Se": {"number": 0.383, "median_distance_angstrom": 2.649}, "Te": {"number": 0.815, "median_distance_angstrom": 2.882}}, "Se": {"Ge": {"number": 1.686, "median_distance_angstrom": 2.446}, "Sb": {"number": 0.608, "median_distance_angstrom": 2.649}}, "Te": {"Ge": {"number": 1.382, "median_distance_angstrom": 2.683}, "Sb": {"number": 0.917, "median_distance_angstrom": 2.882}}}, "spectrum": {"note": "Near and below the gap it includes the defect states that so fast a quench leaves. There one cell's transition can dominate, and so coarse a mesh can exaggerate it. Points that those lowest transitions dominate are left out.", "photon_energy_ev": [1.0, 1.5, 2.0, 2.5, 3.0, 3.5], "epsilon_2": [8.271, 12.884, 15.732, 17.19, 17.358, 16.145]}, "each_cells_hse06_gap_between_levels_at_gamma_ev": [0.909, 0.577, 0.813, 0.69, 0.642, null], "hse06_shift_of_the_spectrum_ev": 0.251, "each_cells_refractive_index": [4.624, 4.392, 4.976, 4.694, 4.854, 4.833], "notes_on_the_results": {"why_null": "Values of youngs_modulus_gpa and reuss_lower_bound_on_youngs_modulus_gpa that aren't known to be sound are left out.", "remarks": ["Cell 1 gave no response to a field. As VASP had left it, its Born charges missed their sum rule by over 0.1 e an atom, as a stalled run's can, and it is left out.", "Cell 2 gave no response to a field. As VASP had left it, its ε∞ was very uneven or far too large, as a level in the gap can make it, and is left out.", "Cell 3 gave no response to a field. The electrons didn't reach self-consistency.", "HSE06's highest filled and lowest empty levels at Γ may be a defect's.", "HSE06's shift is how much further apart it puts the six levels on each side of the gap, on average, than r²SCAN does.", "Tauc's line is fitted to the cells' mean r²SCAN spectrum of independent electrons, raised by HSE06's shift, where α is 100,000 to 400,000 cm⁻¹.", "The cells that have a spectrum have a mean density of 5.502 g/cm³.", "These cells' mean spectrum absorbs at the index's wavelength (α is about 50,000 cm⁻¹), so that figure is the real part."]}, "run_times": ["melt and quench on a learned NEP in LAMMPS, and an anneal on PET-MAD-S 1.6, 6 runs (97 to 103 atoms): 1,117 to 1,240 s each on 4 vCPUs (AMD EPYC).", "r²SCAN+rVV10 relaxation in our DFT code, 6 runs (97 to 103 atoms): 69 to 138 s each on 8 vCPUs (AMD EPYC, Intel Xeon).", "r²SCAN optical spectrum and HSE06 levels in our DFT code, 6 runs (97 to 103 atoms): 88 to 311 s each on 16 vCPUs (AMD EPYC, Intel Xeon)."]}